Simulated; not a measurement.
{"formula": "Mn3O4", "space_group": "I4_1/amd", "property": "relaxed structure and ground state", "method": {"name": "BLYP", "program": "dft", "in_general": "The crystal is relaxed with density functional theory in a plane-wave PAW code, using BLYP, a GGA functional, with spin. DFT starts from a learned potential's guess (PET-MAD or PET-OMat) where that lies near the starting structure, and from the starting structure too where the guess goes far. A few collinear magnetic orders are tried wherever a moment survives, and the relaxation keeps the starting symmetry unless such an order lowers it. All this is at 0 K, for perfectly ordered crystals, without zero-point energy, spin–orbit coupling, a Hubbard U or long-range dispersion forces."}, "structure": {"origin_choice": 2, "cell": {"a": 5.796, "c": 9.785}, "sites": [["Mn", "4a", 0, 0.75, 0.125], ["Mn", "8d", 0, 0, 0.5], ["O", "16h", 0, 0.0268, 0.2525]], "relaxed_in": "BLYP", "starting_structure": "a measured one from the Crystallography Open Database", "before_relaxation": {"space_group": "I4_1/amd", "origin_choice": 2, "cell": {"a": 5.769, "c": 9.46}, "sites": [["Mn", "4a", 0, 0.75, 0.125], ["Mn", "8d", 0, 0, 0.5], ["O", "16h", 0, 0.0277, 0.2592]]}}, "values": {"volume_Å3_per_atom": 11.74, "density_g_per_cm3": 4.62, "formation_energy_eV_per_atom": -1.766, "band_gap_eV": 1.05, "least_direct_gap_eV": 1.14, "magnetic_order": "antiferromagnetic", "net_spin_moment_μB_per_formula_unit": 0.0, "largest_atomic_spin_moment_μB": 3.76}, "measured": ["Measured at 295 K: a = 5.769 Å and c = 9.460 Å (Baron et al., American Mineralogist 83, 786, 1998; COD 9001963). The relaxed volume is 4.4% larger. In the measured cell, the relaxed fractional coordinates put every atom within 0.07 Å of its measured place."], "notes_on_the_results": {"notes": ["Relaxed Mn₃O₄: space group I4_1/amd, 14 atoms in the primitive cell, 11.74 Å³ per atom, 4.62 g/cm³", "Neighbours: Mn1 has 4 O at 2.03 Å [MnO₄ tetrahedron, angles 104 to 112°]. Mn2 has 6 O (4 at 1.94 and 2 at 2.43 Å) [MnO₆ octahedron, uneven bonds, angles 84 to 96°]. O has 4 Mn (2 at 1.94, 1 at 2.03 and 1 at 2.43 Å). The shortest Mn–Mn distance is 2.90 Å.", "Formation energy: −1.766 eV per atom, from α-Mn (space group I-43m, taken as ferrimagnetic, unlike the real metal) and O₂ molecules.", "Magnetism: antiferromagnetic, with no net moment. Spins are opposed in 3/4 of the Mn2–Mn2 pairs at 2.90 Å and in half at 3.19 Å. The moments within atomic spheres, whose radii are about 0.4 of each atom's shortest bond and so grow with it, are Mn1 ±3.76 and ±3.74; Mn2 −3.12 to 3.12; O ±0.06 and ±0.02 μB.", "This is the lowest state found from 15 collinear starts. On the structure relaxed from parallel spins, rougher runs with fewer k-points give the states these energies in meV per Mn, by the share of pairs that are opposed: all of Mn2–Mn2 at 2.93 Å, half of Mn1–Mn2 at 3.50 Å and all of Mn1–Mn1 at 3.82 Å, −139; this order (3/4 of Mn2–Mn2 at 2.93 Å, 5/8 of Mn1–Mn2 at 3.50 Å and 1/4 of Mn1–Mn1 at 3.82 Å), −139; half of Mn2–Mn2 at 2.93 Å, 3/4 of Mn1–Mn2 at 3.50 Å and none of Mn1–Mn1 at 3.82 Å, −136; parallel, 0. With each relaxed and with the full k-points, this state lies 153 meV per Mn below parallel spins. The order that is lowest in the list ends 1.1 meV per Mn above this one. The list leaves out further states, from −135 up. In the list, the state at 0 is a metal.", "This order strains the crystal by up to 0.3% and shifts atoms by up to 0.05 Å, which is averaged out in the structure above. Before that averaging, Mn1 has 4 O (3 at 2.03 and 1 at 2.04 Å).", "Band gap (BLYP): 1.05 eV, indirect. The least direct gap is 1.14 eV. That is in the zone of the magnetic cell, which is twice as large as the crystal's primitive cell and folds its bands."]}, "run_times": {"this_calculation": ["BLYP single point, 15 runs (spin-polarised): from 8 s (14 atoms, 75 k-points) to 96 s (14 atoms, 600 k-points) on 4 vCPUs (Intel Xeon), summing to 11 min.", "BLYP single point, 11 runs (spin-polarised): from 14 s (28 atoms, 64 k-points, light settings) to 3.5 min (28 atoms, 128 k-points) on 16 vCPUs (Intel Xeon), summing to 13 min.", "BLYP relaxation, 6 runs (spin-polarised): from 34 s (14 atoms, 5×5×5 k-mesh, 6 steps) to 9.2 min (28 atoms, 64 k-points, 9 steps) on 16 vCPUs, summing to 17 min.", "BLYP single point with band energies, 3 runs (28 atoms, 128 k-points, spin-polarised): from 3.3 min (bands at 58 k-points) to 6.8 min (bands at 110 k-points) on 16 vCPUs (Intel Xeon), summing to 16 min.", "Together these used 13 vCPU-hours."]}}